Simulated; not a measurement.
{"formula": "Hf3Co2Cu3", "space_group": "P-62m", "property": "magnetic ground state among collinear orders", "method": {"name": "r²SCAN", "program": "dft", "known_error": "On metals of V to Ni other than oxides and halides in our tests, it told rightly whether a magnet has a net moment or is an antiferromagnet in 82 of 96, made strong magnets' net moments 14% too large on average, and gave moments to 13 of 22 that have no magnetic order. Its competing phases and elements may have used any of our builds. Put on one zero, their energies agreed within 0.13 meV per atom in nine of ten, but about one magnetic run in fifty ended in another state."}, "notes": ["The moments are spins alone, and a site's is that within a sphere whose radius is about 0.4 of its atom's shortest bond.", "The values with spin–orbit coupling rest on a further run, with no atom moved and the spins started along c. All the others leave it out.", "r²SCAN puts the magnetic metals Cr, Fe and Co too low in energy beside many of their compounds, so one that has been made can seem unstable, most of all where that element is among its competing phases.", "Plain r²SCAN's moments in the antiferromagnetic metals that we tested were about right where the measured ones are large, but 1 to 2 μB too high where those are about 2 μB or less. Plain r²SCAN also gives moments, small or large, to many metals that have no magnetic order."], "caution": "Some of these results are doubtful; see the notes after them.", "values": {"magnetic_order": "antiferromagnetic", "kind_of_order_is_decided_in_this_method": false, "net_moment_μB_per_formula_unit": 0.0, "site_moments_μB": {"Co": [0.55, -0.55]}, "with_spin_orbit": {"sizes_of_spin_moments_μB": {"Co": 0.54}}, "without_it_on_the_same_k_points": {"sizes_of_spin_moments_μB": {"Co": 0.56}}, "list_of_orders": [{"order": "parallel spins", "energy_meV_per_magnetic_atom": -12.9}, {"order": "spins opposed in 2/3 of the Co–Co pairs at 3.84 Å", "energy_meV_per_magnetic_atom": -11.2}, {"order": "spins opposed in 1/3 of the Co–Co pairs at 3.84 Å", "energy_meV_per_magnetic_atom": -11.1}, {"order": "the ground state's order (spins opposed in all of the Co–Co pairs at 3.84 Å)", "energy_meV_per_magnetic_atom": -10.1}, {"order": "no moments", "energy_meV_per_magnetic_atom": 0}]}, "structure": {"cell": {"a": 6.689, "c": 3.151}, "sites": [["Hf", "3f", 0.4113, 0, 0], ["Co", "2d", "1/3", "2/3", 0.5], ["Cu", "3g", 0.7769, 0, 0.5]], "relaxed_in": "r²SCAN", "starting_structure": "a calculated one from the Alexandria database"}, "ground_state": {"method": "r²SCAN", "program": "dft", "energy_above_hull_meV_per_atom": 132}, "notes_on_the_results": {"notes": ["By their coarse meshes of k-points, the list's energies can be several meV off.", "The magnetic order is undecided, since the lowest states are too close to rank with confidence. One of them has a net moment of 0.7 μB per formula unit, and the values are for another. Spins are parallel out to 3.15 Å, and opposed in all of the Co–Co pairs at 3.86 Å and in all at 4.98 Å. The spins form alternating (100) layers, 1.9 to 3.9 Å apart.", "This is the lowest state found from ten collinear starts. The list's distances and energies, per Co, are from rougher runs with fewer k-points, on the structure relaxed from parallel spins. With the two compared states relaxed and with the full k-points, this state lies 0.6 meV per Co below parallel spins."]}}